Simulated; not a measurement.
{"material": "amorphous Si₅₇Ca₄₃ oxynitride with 28% N", "family": "silicate glasses and oxynitrides", "design": {"base": "Si", "second": "Ca", "second_percent": 43, "third": null, "third_percent": 0, "fourth": null, "fourth_percent": 0, "nitrogen": 28}, "nominal_atomic_percent": {"Ca": 18.09, "N": 16.22, "O": 41.71, "Si": 23.98}, "method": "One cell of this glass, which learned potentials quenched from the melt and DFT then relaxed. One cell's values scatter about the glass's. Springs kept the hot anions from pairing. So fast a quench leaves more disorder than a real glass has, and the composition may really crystallise or unmix. VASP then calculated the cells in r²SCAN+rVV10 at one k-point, without spin. A cell counts as relaxed if no force is over 0.15 eV/Å. A learned potential proposes how the ions follow a strain or a field, and directions in which it slides are pinned. That can leave one cell's modulus a fifth too high. The moduli are Voigt's averages, an upper bound. Neighbours are counted within 1.32 times the cation's usual distance to its three nearest anions, and their means are over the cations. The mean bond length averages each kind of bond's median. The formation energy is from the elements' crystals and molecules, whose runs had their own cutoff and k-meshes, with no correction. The electrons' responses are plain r²SCAN's. The spectrum is of independent electrons on a finer mesh, with the empty bands raised by HSE06's shift. Tauc's line is fitted where α is 30,000 to 200,000 per cm, and no gap is given where it ends well below the cells' lowest transitions. The index is at 633 nm, from ε∞ in a finite field, with that spectrum's dispersion.", "check_against_measurements": {"summary": "Against measurements on dense films and bulk glasses of oxides and oxynitrides, this method's mean error, and its root-mean-square error in a change, were: density 1% low and 5% (45 cases); Young's modulus 18% low and 21% (29 cases); index 1% high and 3% (34 cases); dielectric constant κ 3% low and 37% (76 cases); Tauc gap 13% low and 23% (31 cases, and 1 with no value). Over amorphous materials of all sorts, they were 1% high and 2% for 50 bond lengths, and 1% high and 13% for 53 coordination numbers. No formation energy or thermal conductivity was compared.", "properties": {"density": {"bar": "met", "least_change_taken_as_resolved": "12%"}, "Young's modulus": {"bar": "missed, with an error in a change of 21% (23% among films), against a bar of 11% and 64% for predicting no change", "least_change_taken_as_resolved": "26%"}, "refractive index": {"bar": "missed, with an error in a change of 4.1% among films, against a bar of 3.5% and 19% for predicting no change", "least_change_taken_as_resolved": "7%"}, "dielectric constant κ": {"bar": "missed, with an error in a change of 37% (45% among films), against a bar of 15% and 90% for predicting no change", "least_change_taken_as_resolved": "45%"}, "Tauc gap": {"bar": "missed, with an error in a change of 23%, against a bar of 9% and 39% for predicting no change", "least_change_taken_as_resolved": "26%"}, "mean bond length": {"bar": "missed, with an error in a change of 2.7% among films, against a bar of 2% and 22% for predicting no change", "least_change_taken_as_resolved": "4%"}, "mean coordination number": {"bar": "missed, with an error in a change of 13% (15% among films), against a bar of 10% and 69% for predicting no change", "least_change_taken_as_resolved": "17%"}}}, "atoms_in_the_cell": {"Ca": 18, "N": 16, "O": 42, "Si": 24}, "density_g_per_cm3": 2.789, "youngs_modulus_gpa": 83.884, "mean_coordination": 4.833, "mean_bond_length_angstrom": 2.052, "formation_energy_ev_per_atom": -2.644, "static_dielectric_constant": 9.343, "refractive_index": 1.726, "tauc_gap_ev": 5.381, "bulk_modulus_gpa": 71.195, "shear_modulus_gpa": 32.173, "electronic_dielectric_constant": 2.917, "hse06_gap_between_levels_at_gamma_ev": 4.626, "failures": [], "structure_from_the_learned_potential": {"cubic_cell_side_angstrom": 11.124, "positions_angstrom": {"Ca": [[3.78, 6.502, 7.901], [3.067, 10.259, 2.389], [6.212, 0.544, 8.146], [10.323, 8.068, 0.634], [3.531, 3.289, 7.327], [2.775, 8.771, 10.076], [0.407, 0.736, 5.144], [6.313, 9.761, 4.914], [9.715, 4.767, 0.424], [7.388, 3.774, 8.795], [1.591, 8.637, 5.68], [8.255, 2.206, 5.301], [5.66, 9.388, 0.073], [4.91, 4.137, 3.4], [6.755, 2.022, 0.722], [9.382, 9.242, 6.914], [0.121, 4.85, 7.209], [7.971, 6.372, 3.763]], "N": [[11.098, 2.179, 0.138], [8.24, 9.042, 10.68], [6.089, 4.232, 10.891], [5.147, 9.029, 8.829], [9.403, 0.438, 9.566], [5.221, 8.169, 6.439], [2.883, 5.776, 2.859], [8.929, 0.471, 0.891], [5.707, 5.963, 4.656], [3.105, 6.739, 5.598], [0.368, 6.162, 1.542], [7.616, 7.373, 8.343], [9.732, 7.77, 2.904], [4.438, 10.877, 6.602], [1.389, 4.547, 5.056], [0.923, 3.616, 2.471]], "O": [[6.769, 0.158, 10.434], [2.155, 1.828, 9.794], [4.453, 7.982, 3.604], [11.064, 1.103, 2.598], [10.904, 2.268, 8.47], [0.115, 10.001, 1.258], [9.207, 6.579, 10.444], [2.333, 1.561, 6.267], [2.691, 8.897, 7.7], [2.437, 10.603, 4.643], [3.458, 10.794, 11.018], [4.218, 1.484, 4.449], [8.226, 8.642, 4.862], [5.926, 2.344, 2.675], [7.726, 5.348, 1.635], [3.663, 8.204, 1.187], [5.385, 2.547, 8.836], [2.243, 1.404, 1.355], [9.127, 4.931, 8.164], [10.11, 0.311, 6.843], [2.131, 4.974, 7.996], [3.695, 4.302, 9.52], [10.069, 7.051, 6.99], [10.743, 9.434, 5.057], [10.198, 5.202, 3.737], [6.791, 0.731, 4.602], [5.489, 4.999, 7.31], [4.355, 2.209, 0.049], [6.572, 3.594, 5.306], [7.835, 5.803, 6.121], [6.583, 6.984, 10.893], [2.344, 6.686, 9.839], [5.223, 10.834, 2.731], [7.233, 9.82, 7.241], [9.312, 10.436, 3.203], [10.444, 2.765, 4.766], [2.4, 4.669, 0.368], [5.209, 6.043, 1.738], [8.253, 1.969, 7.627], [0.714, 4.231, 9.785], [0.944, 7.062, 4.122], [8.6, 2.878, 10.679]], "Si": [[6.422, 8.499, 7.757], [4.648, 7.171, 5.101], [5.584, 1.064, 3.581], [3.069, 1.222, 11.056], [2.144, 5.928, 4.496], [10.165, 10.972, 1.936], [10.885, 6.597, 3.061], [9.631, 1.221, 8.06], [6.339, 5.053, 5.938], [4.871, 3.403, 10.131], [0.708, 2.607, 9.773], [9.549, 1.593, 10.872], [0.8, 2.136, 1.665], [4.201, 9.408, 7.382], [8.285, 10.679, 10.591], [2.213, 5.075, 9.772], [6.435, 5.59, 0.692], [8.716, 6.3, 7.439], [0.175, 3.939, 4.068], [3.358, 0.544, 5.551], [9.557, 9.023, 4.012], [7.952, 7.497, 10.075], [1.669, 5.092, 1.725], [4.006, 7.033, 2.267]]}}, "structure_relaxed_by_dft": {"cubic_cell_side_angstrom": 11.091, "positions_angstrom": {"Ca": [[3.762, 6.506, 7.873], [3.071, 10.193, 2.398], [6.199, 0.555, 8.1], [10.324, 8.045, 0.608], [3.54, 3.31, 7.252], [2.769, 8.751, 10.046], [0.403, 0.733, 5.119], [6.288, 9.729, 4.909], [9.695, 4.75, 0.423], [7.37, 3.761, 8.76], [1.56, 8.606, 5.678], [8.229, 2.202, 5.29], [5.637, 9.387, 0.084], [4.876, 4.092, 3.447], [6.737, 2.02, 0.716], [9.344, 9.213, 6.867], [0.122, 4.8, 7.173], [7.948, 6.335, 3.751]], "N": [[11.074, 2.163, 0.136], [8.211, 9.017, 10.659], [6.076, 4.222, 10.847], [5.131, 9.017, 8.81], [9.382, 0.431, 9.533], [5.203, 8.143, 6.43], [2.878, 5.751, 2.852], [8.883, 0.488, 0.888], [5.689, 5.943, 4.647], [3.091, 6.727, 5.582], [0.379, 6.144, 1.53], [7.595, 7.344, 8.327], [9.688, 7.747, 2.87], [4.434, 10.855, 6.575], [1.386, 4.531, 5.044], [0.915, 3.603, 2.465]], "O": [[6.741, 0.169, 10.385], [2.157, 1.81, 9.769], [4.444, 7.963, 3.589], [11.005, 1.106, 2.604], [10.874, 2.259, 8.438], [0.095, 9.979, 1.257], [9.186, 6.559, 10.415], [2.32, 1.579, 6.24], [2.675, 8.88, 7.676], [2.434, 10.573, 4.63], [3.464, 10.749, 11.0], [4.215, 1.504, 4.437], [8.188, 8.592, 4.849], [5.949, 2.351, 2.681], [7.724, 5.318, 1.631], [3.658, 8.167, 1.178], [5.371, 2.537, 8.798], [2.244, 1.395, 1.367], [9.116, 4.911, 8.148], [10.084, 0.299, 6.812], [2.124, 4.968, 7.955], [3.677, 4.278, 9.473], [10.056, 7.038, 6.973], [10.702, 9.415, 5.014], [10.16, 5.19, 3.724], [6.777, 0.722, 4.618], [5.467, 5.001, 7.307], [4.353, 2.2, 0.055], [6.515, 3.568, 5.32], [7.82, 5.778, 6.11], [6.56, 6.964, 10.874], [2.34, 6.672, 9.808], [5.222, 10.805, 2.727], [7.224, 9.793, 7.223], [9.232, 10.404, 3.186], [10.402, 2.762, 4.764], [2.395, 4.636, 0.357], [5.208, 6.008, 1.752], [8.227, 1.962, 7.598], [0.706, 4.225, 9.744], [0.933, 7.049, 4.108], [8.582, 2.881, 10.631]], "Si": [[6.404, 8.477, 7.745], [4.634, 7.154, 5.089], [5.585, 1.067, 3.58], [3.068, 1.21, 11.033], [2.133, 5.912, 4.486], [10.104, 10.948, 1.934], [10.847, 6.581, 3.039], [9.606, 1.211, 8.032], [6.316, 5.044, 5.932], [4.855, 3.394, 10.094], [0.713, 2.598, 9.741], [9.524, 1.591, 10.832], [0.795, 2.122, 1.667], [4.187, 9.392, 7.364], [8.258, 10.652, 10.555], [2.207, 5.058, 9.73], [6.422, 5.565, 0.697], [8.701, 6.284, 7.427], [0.171, 3.927, 4.057], [3.349, 0.553, 5.533], [9.508, 8.992, 3.981], [7.925, 7.475, 10.054], [1.671, 5.069, 1.716], [3.998, 6.999, 2.262]]}}, "run_times": ["melt and quench on the learned potential PET-MAD-S 1.6 (with VASP's single points, to correct its pressure), 6 runs (97 to 100 atoms): 6,765 to 9,117 s each on 4 vCPUs (AMD EPYC).", "r²SCAN+rVV10 relaxation in VASP, 6 runs (97 to 100 atoms): 236 to 476 s each on 16 vCPUs (AMD EPYC, Intel Xeon).", "r²SCAN response to a field in VASP, 4 runs (97 to 100 atoms): 890 to 1,940 s each on 16 vCPUs (AMD EPYC, Intel Xeon).", "r²SCAN+rVV10 force constants in VASP, 4 runs (97 to 100 atoms): 522 to 1,241 s each on 16 vCPUs (AMD EPYC, Intel Xeon).", "r²SCAN+rVV10 elastic constants in VASP, 6 runs (97 to 100 atoms): 884 to 1,566 s each on 16 vCPUs (AMD EPYC, Intel Xeon).", "HSE06 levels in VASP, 4 runs (97 to 100 atoms): 145 to 295 s each on 16 vCPUs (AMD EPYC, Intel Xeon).", "r²SCAN optical spectrum in VASP, 4 runs (97 to 100 atoms): 445 to 1,575 s each on 16 vCPUs (AMD EPYC, Intel Xeon)."]}